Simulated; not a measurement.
{"formula": "MnIn2HfO6", "space_group": "R3", "property": "spontaneous polarisation and its reversal", "method": {"name": "r²SCAN+U (U = 1.7 eV on Mn), by the Berry phase along a path from a relaxed non-polar structure, at 0 K", "program": "The DFT code, with our own scripts for that structure, the path, the branch and the barrier", "known_error": "In our tests on 22 ferroelectric phases, the polarisation at 0 K was typically 28% from the one measured at finite temperature and usually too high, by half or more in all five with barriers under 5 meV per atom. At worst it was 6.6 times the measured one in SrBi₂Ta₂O₉ and 3.5 times in Sn₂P₂S₆, or 1.9 and 2.3 times other published values, which we took up only after seeing those misses. No measurement tests the barrier or the field."}, "notes": ["The polarisation is the change from the reference, a non-polar structure halfway to the reversed crystal, on the one branch that the Berry phase follows over 10 points of a path from there to the crystal, which are interpolated and not relaxed. It is the charge that this route carries, and one that moves other atoms, or turns whole molecules, can give another size or the opposite sign.", "The reference was relaxed with its symmetry held, and is given with its own axes, origin and order of sites.", "The shifts of the crystal's sites run from the reference to the crystal, and are measured from the mean of the O atoms.", "The ideal field comes from the path's steepest slope of the energy against the polarisation, with the whole crystal turning over at once. Real crystals switch at far lower fields, by moving the walls between domains, if they don't break down first.", "Of six far references that were found, DFT was given only the two that a learned potential, PET-OMat, chose after relaxing each itself. No value here is the potential's.", "References were sought only in the cell of the crystal's magnetic order. An antipolar order that needs a larger cell wasn't tried, and could lie far lower, even below the crystal.", "The values leave out spin–orbit coupling.", "The remaining notes are on the crystal's structure and ground state.", "In our tests on oxides of divalent Mn or Ni, the gap in r²SCAN with a U was mostly too narrow, by up to 1.8 eV.", "r²SCAN+U can choose the wrong magnetic order, or give one to a crystal that really has none."], "caution": "Some of these results are doubtful; see the notes after them.", "values": {"spontaneous_polarisation_μC_per_cm2": 92.8, "switching_barrier_upper_bound_meV_per_atom": 132, "polar_well_depth_upper_bound_meV_per_atom": 53.4, "ideal_switching_field_upper_bound_MV_per_cm": 64.9, "its_components_along_the_axes_μC_per_cm2": {"c": -92.8}, "quanta_between_branches_μC_per_cm2": {"c": 187}, "shifts_along_the_polarisation_Å": {"Mn": 0.39, "In1": 1.5, "In2": 0.22, "Hf": 0.29, "O1": 0.12, "O2": -0.12}, "reference_band_gap_eV": 1.58, "reference_energy_above_the_crystal_meV_per_atom": 53.4, "reference_structure": {"space_group": "R-3", "cell": {"a": 5.512, "c": 14.799}, "sites": [["Mn", "3a", 0, 0, 0], ["In", "6c", 0, 0, 0.2938], ["Hf", "3b", 0, 0, 0.5], ["O", "18f", 0.0146, 0.3009, 0.5897]]}}, "structure": {"cell": {"a": 5.455, "c": 14.554}, "sites": [["Mn", "3a", 0, 0, 0], ["In", "3a", 0, 0, 0.2176], ["In", "3a", 0, 0, 0.718], ["Hf", "3a", 0, 0, 0.5068], ["O", "9b", 0.0003, 0.71, 0.6082], ["O", "9b", 0.0183, 0.3653, 0.7789]], "relaxed_in": "r²SCAN+U (U = 1.7 eV on Mn)", "starting_structure": "a calculated one from the Alexandria database"}, "ground_state": {"method": "r²SCAN+U", "program": "dft", "energy_above_hull_meV_per_atom": 57, "magnetic_order": "antiferromagnetic"}, "notes_on_the_results": {"notes": ["The path has a hump, 47% of the way from the crystal to the reference. It may be far smaller or absent on a better path, and another route could be easier. Without the hump, the barrier would be the reference's own height.", "The path has a gap at every point that was calculated.", "Another reference, in space group R32, lies 222 meV per atom above the crystal. Its unrelaxed path's barrier is 222 meV per atom. By that route the polarisation would be 93.8 μC/cm² along +c, since other atoms end in other places, and so more or less charge is carried across the crystal.", "The search went on to far references, which take a large shear, or a shift of over 1.2 Å for some atom or 0.56 Å as a root mean square. Their paths' values are printed only for comparison, since a real crystal may well not switch by so long a route.", "A far one, in space group P-1, lies 300 meV per atom above the crystal. Its unrelaxed path's barrier is 369 meV per atom, and it carries 93.8 μC/cm².", "A far one, in space group R-3m, lies 476 meV per atom above the crystal. It gives no polarisation, since it came out with no gap, or one under 0.15 eV, which in a magnet may be a failing of the calculation."]}, "run_times": {"this_property": ["r²SCAN+U relaxation, 6 runs (20 atoms, spin-polarised): from 13 s (49 k-points, 6 steps) to 67 s (60 k-points, 14 steps) on 16 vCPUs (AMD EPYC), summing to 2.5 min.", "r²SCAN+U single point, 4 runs (20 atoms, spin-polarised): from 14 s (196 k-points) to 27 s (168 k-points) on 16 vCPUs (AMD EPYC), summing to 74 s.", "r²SCAN+U single point with band energies, 7 runs (20 atoms, spin-polarised): from 17 s (196 k-points, bands at 7 k-points) to 64 s (168 k-points, bands at 275 k-points) on 16 vCPUs (AMD EPYC), summing to 3.4 min.", "r²SCAN+U single point with Berry-phase polarisation, 28 runs (20 atoms, 5×5×5 k-mesh, spin-polarised): 12 to 47 s each on 16 vCPUs, summing to 11 min.", "The learned potential PET-OMat, screening of polarisation-switching paths (20 atoms, 6 paths): 33 s on 4 vCPUs (Intel Xeon).", "Together these used 4.9 vCPU-hours."]}}